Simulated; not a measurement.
{"material": "amorphous SiO₂/largely crystalline HfO₂ with an oxide layer of P, at 3.6×10¹⁴ cations/cm²", "family": "thinner and thicker dipole layers between amorphous silica and largely crystalline hafnia", "design": {"dopant": "P", "codopant": null, "share": 50, "cations": 4}, "added_cations_1e14_per_cm2": {"P": 3.63}, "method": "Learned potentials made this structure. NEP89 quenched the two films, and PET-MAD relaxed them, and then, with every mass set to 25 u, melted the middle of the stack at 5000 K, held it at 3200 K for 4.5 ps, cooled it to 1400 K in 9 ps and then to 100 K, and relaxed it. r²SCAN at 500 eV (PAW, Γ point, dipole correction) then relaxed it for up to 12 steps, towards 0.12 eV/Å. Atoms tagged 0 stayed where the potentials put them, and those tagged 2 moved as one body. The undoped stacks' and crystalline oxides' values were calculated beforehand in the DFT code, with the same PAW files. A threshold shift is the vacuum step of a blank, which is the same stack with a layer of HfO₂, less this stack's. In trials with P alone, at eight cations a cell, no chain of bonds joined the silica to the hafnia in 3 of 16 cells. The shift of such a cell is that of two separate faces with the oxide between them, and not of a bonded gate stack. The blank's layer has as many cations as this one. What HSE06 adds to the blank is taken from a blank with eight. No cell was tested for whether bonds still join the silica to the hafnia.", "check_against_measurements": "At this dose the method failed its check. With La, Al and Y, mean shifts from the blank were 0.165 V off, where predicting no shift gives 0.166, though the three came out in the measured order. From the stack with no layer, which wasn't the check's zero, they were 0.05 V off. The measured values were interpolated or scaled from other doses, and the other elements and quantities are unchecked at this one. No measured shift was compared for P.", "limits": "There is no silicon channel, gate metal or fixed charge, and the layer was put at the interface by hand. The potentials have no explicit long-range electrostatics. PET-MAD's energies favour large dipoles more than r²SCAN's do, so it probably exaggerates differences between layers. The slab's free faces can set its gap. The melt's height is fixed by an assumed volume for each oxide, which the added thickness mostly repeats.", "note": "This is one small glass. Its step scatters from glass to glass by 0.6 to 1.2 V, depending on the layer, so only the mean of many is a prediction. A state's shares are as the DFT code divides it among the atoms, and another division would give other shares.", "zero_of_the_shifts": "The blank only adds HfO₂ to HfO₂, which should shift nothing, yet its vacuum step lies 0.21 ± 0.05 V from that of the stack with no layer, for an unknown cause. So the zero of these shifts is unsure by about that much, and those from the blank were mostly more negative than the measured ones.", "threshold_shift_of_all_cells_V": {"mean": -0.43, "standard_error": 0.091, "cells": 123, "mean_from_the_stack_with_no_layer": -0.207}, "r2SCAN": {"vacuum_step_hafnia_less_silica_eV": -2.317, "slab_gap_eV": 3.894, "highest_filled_state_shares": {"O": 0.96, "Si": 0.03, "Hf": 0.01, "P": 0.0}, "lowest_empty_state_shares": {"O": 0.39, "Si": 0.0, "Hf": 0.61, "P": 0.0}, "threshold_shift_V": 1.556, "largest_force_left_eV_per_angstrom": 0.115, "dopants": {"P": {"effective_coordination_number": 3.92, "oxygen_bond_angstrom": 1.536, "share_of_its_oxygens_on_Si": 0.07, "share_of_its_oxygens_on_Hf": 0.87}}, "Si_O_Si_bridges": 46, "oxygens_on_one_Si": 4, "O_O_bonds": 0}, "structure_from_the_learned_potentials": {"cell_angstrom": [10.5, 10.5, 29.0], "elements": "O Si O O O Si Si Si Si O O Si O O Si O O Si O O O Si O O O O O Si Si Si O O O O O Si O Si O Si O O O Si Si O O O Si Si O O Si O Si O O O O O O Si O O Si O O O O O O Si Hf O O Hf O Hf O Hf O O Hf O Hf O O O O O Hf Hf Hf O O Hf O O O Hf O Hf O Hf O O O O Hf Hf Hf Hf O Hf O O O Hf O O O O O Hf O Hf O O O O Hf O O O O Hf O O O O O Hf O O O P O O O P P O O O O P O O", "tags": "00010110100001111010110111100011010001011100000110011110100001100101011122221121112222111111222122112222111122111222211221212211111221112122221111111111111111", "positions_angstrom": [[9.705, 2.914, 5.526], [5.353, 4.503, 6.937], [2.316, 9.972, 6.051], [6.279, 3.645, 10.793], [0.91, 6.389, 7.867], [9.437, 6.162, 12.286], [5.102, 0.472, 13.041], [0.956, 6.766, 6.268], [1.81, 7.101, 11.841], [6.154, 0.969, 8.132], [7.594, 1.298, 5.964], [10.492, 2.656, 8.676], [0.578, 3.699, 7.581], [7.519, 8.576, 10.543], [5.048, 2.684, 11.205], [1.565, 7.274, 10.246], [2.11, 10.081, 10.457], [9.18, 1.547, 6.303], [3.779, 0.228, 12.187], [6.654, 5.392, 6.558], [1.273, 3.54, 11.852], [2.416, 9.946, 12.041], [1.204, 1.643, 9.054], [9.338, 10.091, 13.057], [6.138, 9.758, 12.66], [5.659, 1.864, 12.44], [9.434, 4.56, 12.35], [7.882, 5.614, 7.563], [3.874, 9.891, 6.588], [2.011, 6.292, 9.052], [0.357, 6.873, 12.498], [6.335, 6.252, 10.172], [5.508, 2.968, 6.42], [2.684, 5.789, 12.142], [10.183, 0.298, 5.953], [0.75, 9.684, 6.516], [4.953, 0.424, 5.885], [7.677, 7.14, 9.89], [9.308, 1.839, 7.901], [2.51, 4.412, 11.314], [10.112, 10.496, 10.434], [3.826, 3.6, 11.654], [0.666, 5.363, 5.444], [6.073, 1.426, 6.567], [3.725, 6.947, 6.75], [9.153, 5.271, 6.718], [5.13, 4.514, 8.558], [2.256, 4.828, 9.744], [10.194, 3.36, 11.586], [10.303, 4.247, 6.26], [4.221, 5.457, 6.292], [9.936, 3.398, 9.987], [0.93, 0.084, 9.499], [7.746, 0.56, 11.116], [6.317, 4.722, 9.633], [3.804, 10.355, 8.152], [9.681, 1.98, 12.184], [2.442, 7.147, 5.814], [4.506, 8.368, 6.513], [0.769, 9.697, 8.15], [0.193, 8.203, 6.05], [6.712, 9.825, 11.133], [5.458, 9.964, 10.139], [7.91, 7.113, 8.214], [4.909, 0.551, 9.101], [2.57, 8.373, 12.416], [7.689, 4.542, 8.784], [4.475, 1.857, 9.929], [3.37, 6.848, 8.346], [4.724, 0.622, 14.57], [8.871, 6.53, 10.819], [9.25, 0.494, 11.72], [0.834, 6.546, 23.117], [0.825, 2.543, 21.549], [0.833, 5.069, 21.733], [4.332, 1.292, 23.13], [9.7, 3.83, 19.779], [2.127, 10.087, 18.056], [2.583, 5.395, 23.549], [0.654, 2.177, 19.537], [7.692, 3.991, 17.932], [7.855, 8.093, 15.416], [6.081, 3.955, 22.023], [6.084, 0.143, 23.556], [0.83, 1.288, 23.129], [7.83, 10.322, 21.735], [4.305, 8.082, 17.439], [4.421, 3.406, 17.9], [2.615, 8.599, 19.683], [10.317, 8.111, 14.954], [5.865, 4.883, 18.286], [4.285, 1.886, 19.247], [7.832, 6.544, 23.12], [4.328, 7.792, 21.542], [0.832, 10.324, 21.728], [9.518, 4.987, 17.95], [2.58, 2.585, 23.504], [7.827, 2.545, 21.544], [6.023, 9.007, 19.93], [0.145, 10.154, 14.56], [6.084, 7.834, 23.497], [7.831, 1.293, 23.128], [4.333, 10.32, 21.74], [2.582, 3.953, 22.028], [0.454, 1.656, 15.186], [0.696, 8.74, 17.879], [5.593, 6.064, 16.523], [8.659, 6.621, 13.682], [6.081, 9.206, 22.025], [9.581, 9.209, 22.014], [4.366, 9.88, 15.999], [2.671, 4.686, 17.875], [9.396, 1.281, 19.42], [4.332, 6.539, 23.124], [2.575, 7.837, 23.494], [9.574, 2.589, 23.506], [7.827, 7.794, 21.535], [0.559, 7.572, 19.365], [2.316, 3.572, 19.582], [9.583, 5.4, 23.547], [4.331, 5.068, 21.734], [0.968, 5.734, 18.311], [9.582, 7.84, 23.484], [4.528, 7.693, 19.457], [4.328, 2.541, 21.544], [2.58, 9.206, 22.02], [6.388, 6.633, 19.143], [3.987, 5.814, 18.944], [9.618, 8.901, 20.004], [9.192, 6.583, 19.089], [7.816, 8.082, 19.45], [9.583, 0.145, 23.545], [6.082, 5.393, 23.548], [2.339, 9.925, 16.036], [2.367, 0.946, 19.674], [7.786, 2.444, 19.448], [2.577, 0.143, 23.548], [6.134, 3.843, 19.982], [7.831, 5.072, 21.732], [0.834, 7.794, 21.531], [6.079, 2.586, 23.498], [9.58, 3.957, 22.028], [6.182, 1.336, 19.289], [4.074, 0.35, 17.828], [10.201, 3.244, 17.068], [7.843, 9.446, 16.305], [4.483, 7.938, 15.097], [3.129, 6.092, 16.34], [8.942, 10.358, 15.831], [9.111, 7.195, 15.064], [4.378, 6.963, 16.262], [9.258, 6.095, 16.113], [2.035, 3.34, 16.359], [8.112, 8.954, 17.713], [1.087, 1.365, 17.585], [0.83, 2.408, 16.428], [6.45, 9.972, 16.224], [1.39, 0.031, 13.106]]}, "structure_after_r2SCAN": {"cell_angstrom": [10.5, 10.5, 29.0], "elements": "O Si O O O Si Si Si Si O O Si O O Si O O Si O O O Si O O O O O Si Si Si O O O O O Si O Si O Si O O O Si Si O O O Si Si O O Si O Si O O O O O O Si O O Si O O O O O O Si Hf O O Hf O Hf O Hf O O Hf O Hf O O O O O Hf Hf Hf O O Hf O O O Hf O Hf O Hf O O O O Hf Hf Hf Hf O Hf O O O Hf O O O O O Hf O Hf O O O O Hf O O O O Hf O O O O O Hf O O O P O O O P P O O O O P O O", "tags": "00010110100001111010110111100011010001011100000110011110100001100101011122221121112222111111222122112222111122111222211221212211111221112122221111111111111111", "positions_angstrom": [[9.705, 2.914, 5.526], [5.353, 4.503, 6.937], [2.316, 9.972, 6.051], [6.329, 3.594, 10.783], [0.91, 6.389, 7.867], [9.442, 6.184, 12.235], [4.919, 0.49, 13.031], [0.956, 6.766, 6.268], [1.737, 7.105, 11.853], [6.154, 0.969, 8.132], [7.594, 1.298, 5.964], [10.492, 2.656, 8.676], [0.578, 3.699, 7.581], [7.45, 8.535, 10.63], [5.05, 2.706, 11.212], [1.538, 7.242, 10.254], [1.944, 10.02, 10.496], [9.18, 1.547, 6.303], [3.613, 0.286, 12.14], [6.654, 5.392, 6.558], [1.352, 3.303, 11.743], [2.307, 9.892, 12.058], [1.204, 1.643, 9.054], [9.196, 10.068, 12.971], [5.97, 9.778, 12.675], [5.532, 1.888, 12.51], [9.671, 4.601, 12.339], [7.882, 5.614, 7.563], [3.874, 9.891, 6.588], [2.011, 6.292, 9.052], [0.248, 7.087, 12.492], [6.323, 6.225, 10.181], [5.508, 2.968, 6.42], [2.427, 5.701, 12.225], [10.183, 0.298, 5.953], [0.75, 9.684, 6.516], [4.953, 0.424, 5.885], [7.647, 7.136, 9.888], [9.308, 1.839, 7.901], [2.479, 4.372, 11.297], [9.98, 10.574, 10.354], [3.9, 3.74, 11.604], [0.666, 5.363, 5.444], [6.073, 1.426, 6.567], [3.725, 6.947, 6.75], [9.153, 5.271, 6.718], [5.13, 4.514, 8.558], [2.245, 4.829, 9.743], [10.245, 3.312, 11.559], [10.303, 4.247, 6.26], [4.221, 5.457, 6.292], [9.925, 3.407, 9.976], [0.852, 0.095, 9.489], [7.605, 0.564, 11.114], [6.321, 4.696, 9.634], [3.804, 10.355, 8.152], [9.586, 1.991, 12.159], [2.442, 7.147, 5.814], [4.506, 8.368, 6.513], [0.769, 9.697, 8.15], [0.193, 8.203, 6.05], [6.611, 9.795, 11.165], [5.398, 9.92, 10.124], [7.91, 7.113, 8.214], [4.909, 0.551, 9.101], [2.618, 8.327, 12.374], [7.689, 4.542, 8.784], [4.483, 1.846, 9.958], [3.37, 6.848, 8.346], [4.39, 0.588, 14.534], [8.856, 6.485, 10.77], [9.128, 0.516, 11.665], [0.19, 6.449, 23.027], [0.181, 2.446, 21.459], [0.189, 4.972, 21.643], [3.688, 1.195, 23.039], [9.059, 3.757, 19.72], [1.612, 10.001, 17.99], [1.939, 5.298, 23.459], [0.029, 2.122, 19.421], [7.102, 3.947, 17.852], [7.472, 7.94, 15.223], [5.437, 3.858, 21.933], [5.44, 0.046, 23.466], [0.186, 1.192, 23.039], [7.186, 10.225, 21.645], [3.653, 8.057, 17.386], [3.812, 3.364, 17.821], [2.004, 8.541, 19.638], [9.98, 8.023, 14.983], [5.267, 4.812, 18.182], [3.688, 1.852, 19.171], [7.188, 6.448, 23.03], [3.684, 7.695, 21.452], [0.188, 10.227, 21.638], [8.935, 4.93, 17.878], [1.936, 2.488, 23.414], [7.183, 2.448, 21.454], [5.395, 8.928, 19.835], [-0.111, 10.06, 14.561], [5.44, 7.738, 23.407], [7.187, 1.196, 23.038], [3.689, 10.223, 21.65], [1.938, 3.856, 21.938], [-0.086, 1.614, 15.115], [0.136, 8.7, 17.802], [4.925, 6.021, 16.463], [8.504, 6.509, 13.57], [5.437, 9.11, 21.935], [8.937, 9.112, 21.924], [3.875, 9.85, 15.908], [2.054, 4.636, 17.798], [8.779, 1.221, 19.327], [3.688, 6.442, 23.034], [1.931, 7.741, 23.404], [8.93, 2.492, 23.415], [7.183, 7.698, 21.444], [-0.068, 7.531, 19.274], [1.695, 3.513, 19.505], [8.939, 5.303, 23.457], [3.687, 4.972, 21.644], [0.37, 5.678, 18.29], [8.938, 7.743, 23.394], [3.911, 7.598, 19.389], [3.684, 2.444, 21.454], [1.936, 9.109, 21.93], [5.759, 6.554, 19.063], [3.366, 5.739, 18.864], [8.974, 8.832, 19.91], [8.566, 6.509, 19.005], [7.188, 8.012, 19.338], [8.939, 0.048, 23.455], [5.438, 5.296, 23.458], [1.805, 9.889, 15.936], [1.779, 0.881, 19.584], [7.174, 2.384, 19.36], [1.933, 0.046, 23.458], [5.487, 3.764, 19.886], [7.187, 4.975, 21.642], [0.19, 7.697, 21.441], [5.435, 2.489, 23.408], [8.936, 3.86, 21.938], [5.576, 1.272, 19.216], [3.534, 0.313, 17.72], [9.723, 3.154, 17.118], [7.389, 9.271, 16.138], [3.859, 7.9, 15.039], [2.464, 6.078, 16.279], [8.48, 10.208, 15.711], [8.787, 7.097, 14.979], [3.722, 6.934, 16.203], [8.84, 5.994, 16.038], [1.518, 3.222, 16.309], [7.588, 8.749, 17.557], [0.516, 1.224, 17.497], [0.305, 2.31, 16.382], [5.965, 9.73, 16.048], [1.257, -0.163, 13.177]]}, "run_times": ["melt and quench of 2 cells with the learned potential PET-MAD, 64 runs (158 atoms): 2,179 to 6,415 s each on 4 vCPUs (AMD EPYC, Intel Xeon).", "r²SCAN relaxation, 128 runs (158 atoms): 103 to 735 s each on 16 vCPUs (AMD EPYC, Intel Xeon).", "HSE06 single point, 4 runs (158 atoms): 361 to 470 s each on 16 vCPUs (AMD EPYC)."]}